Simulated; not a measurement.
{"formula": "Mg6SiO8", "space_group": "Fm-3m", "property": "large polarons", "method": {"name": "r²SCAN, by Fröhlich's model and Feynman's solution of it, from the band masses, the Born charges and the vibrations at Γ", "program": "dft", "known_error": "In our tests on six simple semiconductors and halides, the electrons' coupling lay within 20% of the value that follows from measurements in five (listed by Devreese, arXiv:cond-mat/0004497) and was half of it in CuCl (whose measured phonon we took from memory), and holes, edges of d or f bands and compounds of Pb, Bi or Po weren't tested."}, "notes": ["Masses are in electron masses, at the polar phonons' energy from each band edge, and α is the Fröhlich coupling. The model leaves out short-range forces, which can trap a carrier whatever its α.", "Here k is in the reciprocal vectors of the cell that is given.", "The remaining notes are on the crystal's structure and ground state.", "The gap in r²SCAN is typically 20 to 30% too narrow, by our tests."], "values": {"electron_frohlich_coupling": 1.74, "electron_polaron_binding_meV": 165, "electron_polaron_mass_m_e": 0.55, "hole_frohlich_coupling": 6.8, "hole_polaron_binding_meV": null, "hole_polaron_mass_m_e": null, "mean_longitudinal_polar_phonon_meV": 93}, "structure": {"cell": {"a": 8.307}, "sites": [["Mg", "24d", 0, 0.25, 0.25], ["Si", "4a", 0, 0, 0], ["O", "8c", 0.25, 0.25, 0.25], ["O", "24e", 0.2188, 0, 0]], "relaxed_in": "r²SCAN", "starting_structure": "a calculated one from the Alexandria database"}, "ground_state": {"method": "r²SCAN", "program": "dft", "energy_above_hull_meV_per_atom": 45, "magnetic_order": "none"}, "notes_on_the_results": {"notes": ["ε∞ is 2.87 and ε₀ is 8.27, and 1/ε∞ − 1/ε₀, as a mean over directions, is 0.227. The longitudinal polar modes that screen most lie between 73 and 100 meV.", "Electrons, at Γ: the conductivity mass is 0.40, and α uses ⟨√m⟩² = 0.40. Summed over the polar modes, α is 1.74, and with a mean phonon of 93 meV the length √(ħ/2mω) is 10.2 Å. The polaron is bound by 165 meV, and its mass is 0.55.", "Holes, at a point near k = (0.24, 0.24, 0.05): the conductivity mass is 4.7, and α uses ⟨√m⟩² = 6.1. Summed over the polar modes, α is 6.80, and with a mean phonon of 93 meV the length √(ħ/2mω) is 2.6 Å. The polaron is bound by 724 meV, and its mass is 90. By direction and band, the masses run from about 2.9 to 12 or more, so one mass stands for them only roughly. The polaron's binding and mass count as no value, since so strongly coupled a carrier may well trap itself and hop, which a large polaron's model doesn't describe. At Γ the valence bands are within 0.04 eV of this edge, which a parabola with that conductivity mass wouldn't be, so the holes' values are rough."]}, "run_times": {"this_property": ["r²SCAN DFPT Γ-point phonons, permittivity and Born charges with their ground state (15 atoms, 4×4×4 k-mesh, 4×4×4 k-mesh for the density and further k-points of its own for the field's response): 17 s on 16 vCPUs (AMD EPYC).", "r²SCAN single point with band energies, 2 runs (15 atoms, 4×4×4 k-mesh): 4 s (bands at 1 k-point) and 7 s (bands at 49 k-points) on 4 vCPUs (AMD EPYC).", "r²SCAN single point with band energies (15 atoms, 4×4×4 k-mesh, bands at 204 k-points): 11 s on 16 vCPUs (AMD EPYC).", "Together these used 8.2 vCPU-minutes."]}}